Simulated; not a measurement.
{"formula": "MgNiF6", "space_group": "R-3", "property": "effective masses", "method": {"name": "r²SCAN+U without spin–orbit coupling or phonons, as the bare bands' conductivity masses, averaged over each edge's carriers at 300 K", "program": "The DFT code and BoltzTraP2 26.3.1", "known_error": "We have no test on bands as narrow as its electrons' and holes', whose masses depend strongly on the functional and the U, and whose real carriers often hop as small polarons."}, "notes": ["A carrier's mass is the harmonic mean over directions.", "The distance to the next band is the least at one k-point, among the states within 0.1 eV of the edge.", "Coordinates of k are in the reciprocal axes of the conventional cell.", "The remaining notes are on the crystal's structure and ground state.", "In a compound of low-spin Fe, Co or Ni without moments, the gap in r²SCAN+U can be too wide as well as too narrow."], "caution": "Some of these results are doubtful; see the notes after them.", "values": {"electron_mass_mₑ": 11, "electron_masses_by_direction_mₑ": {"in the ab plane": 14, "along c": 7.0}, "electron_density_of_states_mass_mₑ": 19, "effective_density_of_conduction_states_at_300_K_per_cm3": 2.1e+21, "conduction_bottom_at": "zone-boundary point k = (0, 0.5, 1)", "distance_to_the_next_conduction_band_eV": 0.03, "hole_mass_mₑ": 7.7, "hole_masses_by_direction_mₑ": {"in the ab plane": 8.0, "along c": 7.2}, "hole_density_of_states_mass_mₑ": 23, "effective_density_of_valence_states_at_300_K_per_cm3": 2.7e+21, "valence_top_at": "zone-boundary point k = (0, 0.5, 1)", "distance_to_the_next_valence_band_eV": 0.01}, "structure": {"cell": {"a": 4.831, "c": 13.021}, "sites": [["Mg", "3a", 0, 0, 0], ["Ni", "3b", 0, 0, 0.5], ["F", "18f", 0.0193, 0.3086, 0.5789]], "relaxed_in": "r²SCAN+U (U = 2.4 eV on Ni)", "starting_structure": "a calculated one from the Materials Project"}, "ground_state": {"method": "r²SCAN+U", "program": "dft", "energy_above_hull_meV_per_atom": 0, "magnetic_order": "none"}, "notes_on_the_results": {"notes": ["The gap of these bands, 2.48 eV, is well under HSE06's with spin–orbit coupling, 4.17, but HSE06 can overstate the gaps of such compounds, so either may be the nearer."]}, "run_times": {"this_property": ["r²SCAN+U single point with band energies, 2 runs (8 atoms, 448 k-points): 14 s (bands at 125 k-points) and 14 s (bands at 147 k-points) on 4 vCPUs (AMD EPYC).", "r²SCAN+U single point with band energies, 3 runs (8 atoms, 448 k-points): from 8 s (bands at 284 k-points) to 8 s (bands at 320 k-points) on 16 vCPUs (AMD EPYC), summing to 24 s.", "BoltzTraP2, band interpolation and Boltzmann transport (8 atoms, 7 bands, 532 irreducible k-points): 22 s on 4 vCPUs (AMD EPYC).", "Together these used 9.7 vCPU-minutes."]}}